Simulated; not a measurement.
{"formula": "Sr(N3)Br", "space_group": "P2_1/m", "property": "spin–orbit splittings at the band edges", "method": {"name": "r²SCAN with spin–orbit coupling", "program": "dft", "known_error": "In our tests on 11 semiconductors with no atom heavier than tellurium, r²SCAN's split-off energies were typically 5% under the measured ones (in Carrier and Wei, arXiv:cond-mat/0403409), while its gaps are usually too narrow, and its spin splittings have had only one test against measurement (Sakano et al., arXiv:1205.3005)."}, "notes": ["The bands, and so the gap, were made self-consistent with spin–orbit coupling, with no atom moved.", "The crystal has an inversion, which with time reversal keeps every level twofold, so no band's spins are split.", "Coordinates of k are in the reciprocal axes of the conventional cell.", "The remaining notes are on the crystal's structure and ground state.", "r²SCAN makes azides too stable beside N₂. So an azide can seem stable though the real one would release energy by giving off N₂.", "The gap in r²SCAN is typically 20 to 30% too narrow, by our tests."], "values": {"r²SCAN_gap_without_the_coupling_eV": 4.4, "r²SCAN_gap_with_the_coupling_eV": 4.28, "valence_top_at": "Γ", "conduction_bottom_at": "zone-boundary point k = (0, 0, 0.5)", "valence_spin_splitting_meV": 0, "valence_spin_splitting_coefficient_α_eV_Å": 0, "conduction_spin_splitting_meV": 0, "conduction_spin_splitting_coefficient_α_eV_Å": 0}, "structure": {"cell": {"a": 5.516, "b": 4.333, "c": 7.783, "beta": 100.91}, "sites": [["Sr", "2e", 0.1798, 0.25, 0.2507], ["N", "2e", 0.1368, 0.25, 0.8863], ["N", "2e", 0.3464, 0.25, 0.8719], ["N", "2e", 0.553, 0.25, 0.8587], ["Br", "2e", 0.7363, 0.25, 0.4456]], "relaxed_in": "r²SCAN", "starting_structure": "a calculated one, made by putting other elements into a structure from the Materials Project or the Crystallography Open Database and relaxing it with the learned potential PET-OMat"}, "ground_state": {"method": "r²SCAN", "program": "dft", "energy_above_hull_meV_per_atom": 43, "magnetic_order": "none"}, "notes_on_the_results": {"notes": ["Without the coupling, neither edge is a threefold level that lies clear of the other bands, so no split-off energy is given."]}, "run_times": {"this_property": ["r²SCAN+SOC single point with band energies (10 atoms, 60 k-points, with a search for the band edges over many further k-points): 9 s on 16 vCPUs (Intel Xeon)."]}}